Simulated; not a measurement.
{"formula": "Mn3O4", "space_group": "I4_1/amd", "property": "the elastic constants, and the bulk, shear and Young's moduli", "method": {"name": "small strains, starting from the crystal as relaxed in revPBE", "program": "our DFT code", "run_in": "revPBE", "as_run": ["Our DFT code strained the relaxed crystal, in revPBE."], "by_quantity": ["bulk modulus: revPBE, Hill's mean"], "in_general": "The cell is strained slightly along each independent direction, its atoms are relaxed, and the elastic constants are read from the stresses, in the ground state's own method and magnetic order. The moduli are Hill's means for a dense polycrystal at 0 K. They say how a perfect crystal gives at first, and nothing of when it yields or breaks. Our DFT code, VASP or ABINIT gives the forces and stresses, and our own scripts fit the constants to them. Outside our DFT code they also relax the atoms, and they correct VASP's stress for its cutoff."}, "notes": ["Our DFT code strained the relaxed crystal, in revPBE."], "values": {"bulk_modulus_in_GPa": 104, "shear_modulus_in_GPa": 41, "Young's_modulus_in_GPa": 108}, "structure": {"origin_choice": 2, "cell": {"a": 5.787, "c": 9.773}, "sites": [["Mn", "4a", 0, 0.75, 0.125], ["Mn", "8d", 0, 0, 0.5], ["O", "16h", 0, 0.0267, 0.2539]], "relaxed_in": "revPBE", "starting_structure": "a measured one from the Crystallography Open Database"}, "notes_on_the_results": {"notes": ["Elastic constants in GPa (atoms relaxed under strains of about 1%, x along a and y in the plane of a and b, averaged over magnetic domains): C₁₁ = 229, C₁₂ = 74.4, C₁₃ = 73.1, C₃₃ = 105, C₄₄ = 41.3, C₆₆ = 25.0.", "A polycrystal, by Hill's mean: bulk modulus 104 GPa, shear modulus 40.9 GPa, Young's modulus 108 GPa, Poisson's ratio 0.33."]}, "run_times": {"this_calculation": ["Our DFT code, revPBE relaxation in a fixed cell for the elastic constants, 7 runs (14 atoms, 5×5×5 k-mesh, spin-polarised): from 26 s (4 steps) to 64 s (5 steps) on 16 vCPUs (AMD EPYC), summing to 5.3 min."]}}